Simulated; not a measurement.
{"formula": "CeIr3B2", "space_group": "P6/mmm", "property": "electric field gradients and quadrupole couplings", "method": {"name": "r²SCAN", "program": "dft", "known_error": "These runs use the DFT code's usual PAW data, as the ground state did."}, "notes": ["The gradients are for atoms at rest. Vzz is the tensor's principal value of largest size. A coupling is the size of eQVzz/h, for the isotope's tabulated quadrupole moment Q (Stone, IAEA, INDC(NDS)-0833, 2021).", "Spin–orbit coupling is left out, which can move the gradients at and beside Ce and Ir. In our tests it moved some heavy elements' by next to nothing, and Bi's in Bi₂Se₃ by over half.", "The gradients are those of the magnetic state, whose order, uneven filling of the orbitals or slight distortion can give a site a gradient or an asymmetry that the structure's symmetry forbids. Where it makes a site's atoms differ, the largest is given. An NQR line leaves out the hyperfine field of that order, which would split it.", "The remaining notes are on the crystal's structure and ground state.", "r²SCAN leaves the 4f electron of trivalent Ce at the Fermi level, which can make an insulator a metal. A partly filled 4f shell has several states in r²SCAN, and a calculation can end in one that is up to 0.1 eV per atom above the lowest.", "r²SCAN can give a metal moments that are too large, or that the real one lacks, and can choose the wrong order."], "caution": "Some of these results are doubtful; see the notes after them.", "structure": {"cell": {"a": 5.559, "c": 3.047}, "sites": [["Ce", "1a", 0, 0, 0], ["Ir", "3g", 0.5, 0, 0.5], ["B", "2c", "1/3", "2/3", 0]], "relaxed_in": "r²SCAN", "starting_structure": "a measured one from the Crystallography Open Database"}, "values": {"sites": {"Ce": {"Vzz_1e21_V_per_m2": null}, "Ir": {"Vzz_1e21_V_per_m2": 7.22, "asymmetry": 0.85, "Vzz_axis": "along c", "isotope": "191Ir", "quadrupole_coupling_size_MHz": 143, "highest_NQR_line_MHz": 79.3}, "B": {"Vzz_1e21_V_per_m2": -0.08, "asymmetry": 0.0, "isotope": "11B", "quadrupole_coupling_size_MHz": 0.078, "highest_NQR_line_MHz": 0.039}}}, "ground_state": {"method": "r²SCAN", "program": "dft", "energy_above_hull_meV_per_atom": 5, "magnetic_order": "ferromagnetic", "kind_of_order_is_decided_in_this_method": false}, "notes_on_the_results": {"notes": ["In 10²¹ V/m², Vzz comes out as +15.3 (asymmetry 0.00) at Ce. That isn't given as a value, since the f shell may be partly filled, and this calculation can't be relied on for which of its orbitals are filled.", "By Löwdin's projections in the DFT code, Ir's d orbitals hold 7.82 electrons, and dxy + dx²−y² − (dxz + dyz)/2 − dz² is +0.05, with z along the axis of Vzz. These counts move charge from anions to cations, so they compare only between sites with like neighbours, and to about 0.03 electron. A positive imbalance makes Vzz more positive, but uneven p orbitals, which aren't counted, often outweigh it.", "The gradient at Ir is less sure than the known error says.", "At B, a coarser mesh of k-points may change the gradient by up to a quarter, or by 0.04 × 10²¹ V/m² where it is small.", "Where the asymmetry is near 1, Vzz's sign and axis say little.", "The remaining notes are on the crystal's structure and ground state.", "The magnetic order is undecided, since the lowest states are too close to rank with confidence."]}, "run_times": {"this_property": ["r²SCAN single point with electric field gradients (6 atoms, 6,075 k-points, spin-polarised): 5.1 min on 4 vCPUs (Intel Xeon).", "r²SCAN single point with electric field gradients on a coarser k-mesh as a check (6 atoms, 3,024 k-points, spin-polarised): 2.0 min on 4 vCPUs (Intel Xeon).", "r²SCAN single point (6 atoms, 1,600 k-points, spin-polarised): 79 s on 4 vCPUs (AMD EPYC).", "Together these used 34 vCPU-minutes."]}}